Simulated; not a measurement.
{"property": "XPS core-level shifts at a defect", "host": "wurtzite GaN", "formula": "GaN", "space_group": "P6_3mc", "defect": "Mg on a site of Ga next to an interstitial H", "symbol": "Mg_Ga–H_i(0)", "charge": 0, "series": ["Core-level shifts of Mg in wurtzite GaN", "Core-level shifts of the host's atoms around a guest on a site of Ga next to an interstitial H in wurtzite GaN"], "method": "Every value is calculated by DFT, and not measured, in the plane-wave PAW program VASP 6.6.1. The cell has 156 sites, on a lattice from r²SCAN in our DFT code, with one mean-value k-point, a cutoff of 410 eV, a finer grid for the density than usual and the PAW files Ga_d_GW, H, Mg_GW and N. The start is the lowest state of this charge in an earlier search of many sites, shapes and spins, in r²SCAN and HSE06. Its relaxation is in the meta-GGA r²SCAN, as a closed shell. That state's bonds, charges and core levels are used to choose at most three atoms, within 5.5 Å of the defect. On that structure, r²SCAN, the screened hybrid HSE06 and the GGA PBEsol give each one's binding energy as the difference of two total energies (ΔSCF), without and with a whole core hole. Its electron leaves the cell, the valence electrons relax, and the atoms and the other core electrons are held. The hole has no spin, and there is no spin–orbit coupling. Such an energy holds a constant of the PAW file, so only its shift is given, from a reference in the same supercell. Our own code aligns each cell with the perfect one by its far atoms' core levels, and takes out the potential of a charged defect's images, as Kumagai and Oba's point charges (Phys. Rev. B 89, 195205) in the crystal's calculated static permittivity. Bader charges are from critic2, with the smooth valence density summed in the whole density's basins, so they can differ from all-electron ones. The warm-ups start from neutral atoms' density, which in a charged cell draws a harmless warning from VASP's mixer (BRMIX).", "definitions": "A positive shift is to a higher binding energy. It's that between two peaks of one sample, with one Fermi level, in the limit of few defects. A defect that moves the Fermi level also moves all the peaks together, which isn't counted. A charged defect's own potential is counted, with no screening by free carriers or by a nearby defect of the other sign. The initial-state part is from the Kohn–Sham core level in the ground state, and the screening part is the rest, which is negative where the electrons screen the hole better than at the reference. The final state is the one that an SCF with a closed shell reached, and there are no satellites, widths or intensities. Few atoms lie beside a dilute defect, so a shift doesn't show that its peak could be seen. A small v is a vacancy.", "lab_check": "This method missed its lab check, whose mark was a mean miss of 25%. On 36 shifts of a host's atom with one or two known bonds changed, r²SCAN's mean miss was 0.63 eV, or 56% of the measured shifts' mean size (59% in HSE06 and 52% in PBEsol). Of the 34 that were measured at 0.3 eV or more, it gave 33 the right sign and 1 almost no shift, but it gave the smaller shift of Si–H in silicon the wrong sign. All are lines of O, C, Si, Ge or As, so no metal's line was checked, and none was measured at a lone defect in a bulk crystal. They are of the same bond at a surface, at an interface or in a film, where its strain, screening and charge differ. Our shift was too large in 13 of the 14 where our defect was charged (mostly O–H), and too small in 15 of the 22 where it was neutral. On 6 shifts between two forms of a guest, mostly in heavily doped or implanted samples, r²SCAN's mean miss was 2.55 eV (89%), with every sign right. Most of that miss is from two shifts in SiO₂ between forms of opposite charge, which it made about 2.5 times too large.", "known_error": "In our tests in r²SCAN, a cell about twice as large moved 35 shifts at 16 charged defects by a mean 0.02 eV (1.5% of their mean size) and at most 0.08, and 12 shifts at 6 neutral ones by a mean 0.04 eV (6%) and at most 0.15, at a deep defect in silicon. A cutoff of 600 eV with harder PAW files for the light elements moved 20 shifts by a mean 0.01 eV (0.7%). Like atoms' core levels in the perfect cells differ by up to 0.04 eV, and mostly by under 0.01, so a shift of under 0.1 eV means little. Searching 61 defects again, with three times the random moves, found a lower state at 7 of their 183 stable charges (4%).", "notes": ["H has no core level.", "In our test on one pair of gas molecules, the frozen core of this PAW file for Mg made the Mg 2p shift 13% larger than all-electron ΔSCF's in PySCF."], "lines": [{"line": "Mg 2p", "atom": "Mg2", "which": "the defect's own Mg", "neighbours_in_r²SCAN": "4 N at 2.02 to 2.16 Å", "Bader_charge_in_r²SCAN_e": 1.63, "against": "the line of Mg_Ga(-1) in the same crystal", "shift_eV": {"r²SCAN": 1.24, "HSE06": 1.26, "PBEsol": 1.18}, "agreement_between_methods": "The three methods agree on the sign. They span 0.08 eV, or 7% of their mean size.", "parts_in_r²SCAN_eV": {"initial_state": 1.14, "screening": 0.1}, "alignment_and_images_included_in_r²SCAN_eV": 0.35, "reference_sites_in_r²SCAN": [{"neighbours": "4 N at 2.03 to 2.04 Å", "Bader_charge_e": 1.62}]}, {"line": "N 1s", "atom": "N3", "which": "an N that is bonded to H, and is on or near a site of its own, 1.0 Å from the nearest part of the defect", "neighbours_in_r²SCAN": "1 H at 1.03 Å, 3 Ga at 2.02 to 2.03 Å and 1 Mg at 2.16 Å", "Bader_charge_in_r²SCAN_e": -1.64, "against": "the line of N in the perfect crystal", "shift_eV": {"r²SCAN": 1.12, "HSE06": 1.1, "PBEsol": 0.96}, "agreement_between_methods": "The three methods agree on the sign. They span 0.16 eV, or 15% of their mean size.", "parts_in_r²SCAN_eV": {"initial_state": 0.72, "screening": 0.4}, "alignment_and_images_included_in_r²SCAN_eV": 0.0, "reference_sites_in_r²SCAN": [{"neighbours": "4 Ga at 1.95 Å", "Bader_charge_e": -1.61}]}, {"line": "N 1s", "atom": "N4", "which": "of the N at and around the defect, the one with the largest initial-state shift, which is on or near a site of its own, 2.0 Å from the nearest part of the defect", "neighbours_in_r²SCAN": "3 Ga at 1.91 to 1.92 Å and 1 Mg at 2.02 Å", "Bader_charge_in_r²SCAN_e": -1.73, "against": "the line of N in the perfect crystal", "shift_eV": {"r²SCAN": -0.6, "HSE06": -0.62, "PBEsol": -0.59}, "agreement_between_methods": "The three methods agree on the sign. They span 0.03 eV, or 5% of their mean size.", "parts_in_r²SCAN_eV": {"initial_state": -0.73, "screening": 0.13}, "alignment_and_images_included_in_r²SCAN_eV": 0.0, "reference_sites_in_r²SCAN": [{"neighbours": "4 Ga at 1.95 Å", "Bader_charge_e": -1.61}]}], "structure_in_r²SCAN": {"shape": "One H lies between the sites, with 1 N at 1.03 Å. One Mg lies on a 4-fold site of Ga, with 4 N at 2.02 to 2.16 Å. Those two atoms are 3.19 Å apart.", "largest_force_eV_per_Å": 0.02, "triplet_above_the_closed_shell_at_this_structure_and_k_point_eV": 3.15, "nearest_and_most_shifted_atoms": {"columns": "atom, x, y and z (Å from the defect's middle), Bader charge (e), and initial-state shift (eV; Ga 2p, Mg 2p and N 1s) from its own site in the perfect crystal, or for one of the defect's own atoms from its reference", "rows": ["H1 -1.309 -0.754 -0.507 +0.41 –", "Mg2 1.309 0.754 0.507 +1.63 +1.14", "N3 -0.463 -0.265 -0.184 -1.64 +0.72", "N4 1.322 2.669 -0.123 -1.73 -0.73", "N5 2.975 -0.192 -0.123 -1.73 -0.72", "N6 1.319 0.759 2.538 -1.72 -0.67", "Ga7 -1.929 0.876 0.616 +1.60 +0.40", "Ga8 -0.206 -2.106 0.615 +1.60 +0.40", "Ga9 -0.214 -0.123 -2.195 +1.61 +0.36", "N10 -3.437 -0.135 -0.091 -1.62 +0.16", "N11 -1.836 -2.907 -0.089 -1.62 +0.16", "Ga12 -3.439 -1.984 0.557 +1.61 +0.15", "Ga13 -3.441 -0.136 -2.058 +1.61 +0.13", "Ga14 -1.837 -2.912 -2.056 +1.61 +0.13", "N15 -1.843 0.783 -2.703 -1.61 +0.12", "N16 -0.242 -1.989 -2.703 -1.62 +0.12", "Ga17 2.913 3.520 0.535 +1.61 -0.18"]}, "references": {"Mg_Ga(-1)": "One Mg lies on a 4-fold site of Ga, with 4 N at 2.03 to 2.04 Å."}, "primitive_cell_Å": ["3.1839 0.0000 0.0000", "-1.5920 2.7574 0.0000", "0.0000 0.0000 5.1846"], "supercell_matrix": [[3, -1, 1], [-2, -3, 2], [1, -2, -2]], "nearest_image_Å": 12.6}, "run_times": ["r²SCAN relaxation in VASP, with core levels and a triplet's single point, 2 runs (156 to 157 atoms): 1,164 to 1,914 s each on 16 vCPUs (AMD EPYC).", "r²SCAN relaxation of the perfect cell in VASP, with core levels (156 atoms): 701 s on 16 vCPUs (AMD EPYC).", "r²SCAN single point in VASP, and its Bader charges in critic2, 3 runs (156 to 157 atoms): 589 to 664 s each on 16 vCPUs (AMD EPYC).", "r²SCAN single points without a core hole and with each, in VASP, from a semilocal warm-up, 3 runs (156 to 157 atoms): 970 to 4,086 s each on 16 vCPUs (AMD EPYC).", "HSE06 single point without a core hole, in VASP, from a semilocal warm-up, 3 runs (156 to 157 atoms): 2,094 to 3,015 s each on 16 vCPUs (AMD EPYC).", "HSE06 single point with a core hole, in VASP, from a semilocal warm-up, 5 runs (156 to 157 atoms): 1,786 to 3,611 s each on 16 vCPUs (AMD EPYC, Intel Xeon).", "PBEsol single points without a core hole and with each, in VASP, from a semilocal warm-up, 3 runs (156 to 157 atoms): 486 to 1,493 s each on 16 vCPUs (AMD EPYC).", "PBEsol single point without a core hole, in VASP, from a semilocal warm-up (156 atoms): 181 s on 16 vCPUs (Intel Xeon)."]}